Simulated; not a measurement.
{"formula": "Cs2BaSnO4", "space_group": "I-4", "property": "spin–orbit splittings at the band edges", "method": {"name": "r²SCAN with spin–orbit coupling", "program": "dft", "known_error": "In our tests on 11 semiconductors with no atom heavier than tellurium, r²SCAN's split-off energies were typically 5% under the measured ones (in Carrier and Wei, arXiv:cond-mat/0403409), while its gaps are usually too narrow, and its spin splittings have had only one test against measurement (Sakano et al., arXiv:1205.3005)."}, "notes": ["The bands, and so the gap, were made self-consistent with spin–orbit coupling, with no atom moved.", "Coordinates of k are in the reciprocal axes of the conventional cell.", "The remaining notes are on the crystal's structure and ground state.", "The gap in r²SCAN+rVV10 is typically 20 to 30% too narrow, by our tests."], "values": {"r²SCAN_gap_without_the_coupling_eV": 3.28, "r²SCAN_gap_with_the_coupling_eV": 3.26, "valence_top_at": "near k = (0.46, 0, 0.25)", "conduction_bottom_at": "Γ", "valence_spin_splitting_meV": 46, "valence_spin_splitting_coefficient_α_eV_Å": 0.18, "conduction_spin_splitting_meV": 0, "conduction_spin_splitting_coefficient_α_eV_Å": "under 0.05"}, "structure": {"cell": {"a": 6.701, "c": 8.474}, "sites": [["Cs", "2a", 0, 0, 0], ["Cs", "2c", 0, 0.5, 0.25], ["Ba", "2b", 0, 0, 0.5], ["Sn", "2d", 0, 0.5, 0.75], ["O", "8g", 0.1525, 0.2993, 0.6309]], "relaxed_in": "r²SCAN+rVV10", "starting_structure": "a calculated one from the Alexandria database"}, "ground_state": {"method": "r²SCAN+rVV10", "program": "dft", "energy_above_hull_meV_per_atom": 100, "magnetic_order": "none"}, "notes_on_the_results": {"notes": ["Without the coupling, neither edge is a threefold level that lies clear of the other bands, so no split-off energy is given.", "Spins at the valence edge: the band's two branches lie 46 meV apart. The edge lies 0.190 Å⁻¹ from the zone-boundary point k = (0.5, 0, 0.5), where time reversal makes them meet, and 14 meV higher than the band there. Near that point they part by 2αk, with a linear coefficient α of 0.18 eV Å roughly along [3 −1 3], 0.05 roughly along [3 −2 −3], and next to nothing at right angles to both. The spins keep mostly to one axis, roughly along [1 1 −3]. Their component along it makes up 96% of their squared length, with each direction of k weighted by its splitting squared. The points that are equivalent to it, or nearly, have other axes, and over them all the share is 80%. Rashba's pattern makes up 49% of the spins' squared length, with the same weights.", "Spins at the conduction edge: the band's two branches lie within 1 meV of each other. Near Γ they have no splitting that is linear in k, or one with a coefficient under 0.05 eV Å."]}, "run_times": {"this_property": ["r²SCAN single point, 2 runs (8 atoms): 11 s (4×4×4 k-mesh) and 21 s (192 k-points) on 4 vCPUs (Intel Xeon).", "r²SCAN single point with band energies, 3 runs (8 atoms, 4×4×4 k-mesh): from 12 s (bands at 18 k-points) to 26 s (bands at 55 k-points) on 4 vCPUs (Intel Xeon), summing to 55 s.", "r²SCAN+SOC single point with band energies (8 atoms, 4×4×4 k-mesh, with a search for the band edges over many further k-points): 13 s on 16 vCPUs (Intel Xeon).", "Together these used 9.3 vCPU-minutes."]}}